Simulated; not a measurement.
{"case": "Sb in place of Ge or Si at the interface of Ge on Si(110)", "method": "The results below are calculated by density functional theory, and not measured. Each follows the name of its functional. The learned potential PET-MAD relaxed 142 starting structures. From its lowest and displacements of the best, r²SCAN in our DFT code (PAW, 500 eV, Gaussian smearing of 0.1 eV) relaxed 20 to 0.02 eV/Å on a shifted 3×3 k-mesh, and gave the listed sites' values on 9×6. The cell keeps the clean superlattice's size. HSE06, also in our DFT code, ran on the whole cell at r²SCAN's structures. Its value is its difference from r²SCAN on 3×3, added to r²SCAN's. Taking that on 2×2 instead moves the energies and shifts that are given by up to 0.01 eV. Band edges are the bulk crystal's in the same functional, placed in the cell by the potential at its atoms. For the lower density, only each region's lowest site, and any undistorted rival of a distorted one, were relaxed again by r²SCAN in a wider cell, with spin where they had it and values on 4×4. The meshes leave a change of under about 0.03 eV between the densities unresolved. A site has spin only where a moment is given. Nothing has spin–orbit coupling.", "check_against_measurements": "Eight partition energies, of B, P and As between Si or Ge and SiGe and of Be and Zn at junctions on GaAs and InP, were compared with values worked out from measured concentrations, after scaling to the measured alloy where that differed. r²SCAN had the preferred side right in all eight and missed them by 0.05 eV (root mean square), and HSE06 by 0.07 eV, against 0.12 eV for guessing no preference. Arsenic was tested only against Ge, and the values on Si are means over two ordered alloys, of which that with 25% Ge gave P no preference. No measurement tested the segregation energies to the interface itself, the shifts, the offsets, any interstitial, any other dopant or host, or any other sort of junction.", "numerical_checks": "In 13 cases at such junctions, r²SCAN single points in VASP came within 0.02 eV of our DFT code's for one segregation energy each and any shift, and a finer k-mesh moved those by up to 0.02 eV. A longer search found no lower site for that energy. In eight more, with Li, Na, Cu, Br, Tl, Pb, Sc and Cd, r²SCAN in VASP came within 0.03 eV.", "limits": "This is one ordered interface at 0 K, with one dopant atom in each cell. It has no steps, dislocations, vacancies, clusters or second phases, which can dominate a real sample, and nothing tests whether so much of the dopant would dissolve.", "interface": "Calculated figures here are r²SCAN's, unless another method is named. The cell is a coherent (110) superlattice of 27 Å of Si and 29 Å of Ge, in the diamond structure, at r²SCAN's lattice constant of Si (a = 5.444 Å). The Ge is compressed by 4.1% in the plane. In r²SCAN the clean cell has a gap of only 0.04 eV on a k-mesh through Γ, so a small shift of the bands can move charge between the layers. The strained Ge's own valence and conduction bands overlap slightly in r²SCAN. The atoms and the period were relaxed in r²SCAN from the ideal lattice's sites. No intermixed or stepped interface was tried, and there are no dislocations.", "definitions": "The segregation energy is that of the cell with Sb on the lowest site found at the interface, less that with it on the lowest found in one side's interior, both in place of Ge or Si. It is negative where the dopant prefers the interface, which reaches from about 5.0 Å under the boundary to 4.1 Å over it. The boundary is the height at which Si, below, meets Ge. The energies in sites count from that lowest site at the interface. Every cell is neutral and has one dopant, so in an interior too the dopants form a sheet. Its carriers can pass to the other side, 1 to 2 nm away, so that reference isn't a bulk crystal's at a set Fermi level. The shift is the rise that the dopant gives to the bands of Ge against those of Si, from the electrostatic potential at each side's deep atoms, followed along its slope to the boundary. Only one of the cell's two interfaces is doped. An offset is the edge of Ge less that of Si. Sb was also tried as an interstitial, with DFT only where the potential put that near the lowest. Sites that replace different atoms are compared at the chemical potentials that the crystals Si and Ge set.", "dopant_density_in_1e14_per_cm2": 1.59, "segregation_energy_eV": {"from the interior of Si": {"r2SCAN": 0.03, "HSE06": 0.02}, "from the interior of Ge": {"r2SCAN": 0.01, "HSE06": 0.02}}, "band_offset_shift_eV": {"r2SCAN": null, "HSE06": null}, "lowest_site_at_the_interface": {"relaxed_in": "r2SCAN", "place": "the second atomic layer of Ge", "sort": "in place of Ge", "height_over_the_boundary_A": 3.1, "neighbours": "4 Ge at 2.57 to 2.62 Å", "replaces_atom": 91}, "partition_energy_eV": {"inside Ge less inside Si": {"r2SCAN": 0.02, "HSE06": 0.0}}, "band_offsets_eV": {"r2SCAN": {"clean": {"valence": 0.85, "conduction": 0.02}}, "HSE06": {"clean": {"valence": 0.9, "conduction": -0.02}}}, "at_a_lower_density_in_r2SCAN": {"dopant_density_in_1e14_per_cm2": 0.8, "segregation_energy_eV": {"from the interior of Si": 0.0, "from the interior of Ge": 0.0}, "band_offset_shift_eV": null, "neighbours_at_the_interface": "4 Ge at 2.57 to 2.61 Å"}, "sites": [{"relaxed_in": "r2SCAN", "place": "the interior of Si", "sort": "in place of Si", "height_over_the_boundary_A": -14.4, "neighbours": "4 Si at 2.56 to 2.57 Å", "replaces_atom": 37, "counts_as_the_interface": false, "energy_eV": {"r2SCAN": -0.03, "HSE06": -0.02}}, {"relaxed_in": "r2SCAN", "place": "the fifth atomic layer of Si", "sort": "in place of Si", "height_over_the_boundary_A": -8.7, "neighbours": "4 Si at 2.56 to 2.57 Å", "replaces_atom": 55, "counts_as_the_interface": false, "energy_eV": {"r2SCAN": -0.02}}, {"relaxed_in": "r2SCAN", "place": "the third atomic layer of Si", "sort": "in place of Si", "height_over_the_boundary_A": -4.8, "neighbours": "4 Si at 2.56 to 2.57 Å", "replaces_atom": 67, "counts_as_the_interface": true, "energy_eV": {"r2SCAN": 0.0, "HSE06": 0.01}, "band_offset_shift_eV": {"r2SCAN": null, "HSE06": null}}, {"relaxed_in": "r2SCAN", "place": "the second atomic layer of Si", "sort": "in place of Si", "height_over_the_boundary_A": -2.9, "neighbours": "4 Si at 2.56 to 2.57 Å", "replaces_atom": 73, "counts_as_the_interface": true, "energy_eV": {"r2SCAN": 0.03}, "band_offset_shift_eV": {"r2SCAN": null}}, {"relaxed_in": "r2SCAN", "place": "the first atomic layer of Si", "sort": "in place of Si", "height_over_the_boundary_A": -1.0, "neighbours": "3 Si at 2.55 to 2.57 Å and 1 Ge at 2.62 Å", "replaces_atom": 79, "counts_as_the_interface": true, "energy_eV": {"r2SCAN": 0.05}, "band_offset_shift_eV": {"r2SCAN": null}}, {"relaxed_in": "r2SCAN", "place": "the first atomic layer of Ge", "sort": "in place of Ge", "height_over_the_boundary_A": 1.0, "neighbours": "1 Si at 2.57 Å and 3 Ge at 2.58 to 2.62 Å", "replaces_atom": 85, "counts_as_the_interface": true, "energy_eV": {"r2SCAN": 0.02}, "band_offset_shift_eV": {"r2SCAN": null}}, {"relaxed_in": "r2SCAN", "place": "the second atomic layer of Ge", "sort": "in place of Ge", "height_over_the_boundary_A": 3.1, "neighbours": "4 Ge at 2.57 to 2.62 Å", "replaces_atom": 91, "counts_as_the_interface": true, "energy_eV": {"r2SCAN": 0.0, "HSE06": 0.0}, "band_offset_shift_eV": {"r2SCAN": null, "HSE06": null}}, {"relaxed_in": "r2SCAN", "place": "the interior of Ge", "sort": "in place of Ge", "height_over_the_boundary_A": 13.3, "neighbours": "4 Ge at 2.57 to 2.62 Å", "replaces_atom": 121, "counts_as_the_interface": false, "energy_eV": {"r2SCAN": -0.01, "HSE06": -0.02}}], "change_in_an_electrons_potential_energy": {"about": "In r²SCAN, with the dopant on that lowest site: the median over the other atoms in slices of 4 Å, against the deep atoms of Si.", "height_over_the_boundary_A": [-25, -21, -17, -13, -10, -6, -2, 2, 6, 10, 14, 18, 23, 27], "eV": [0.0, 0.01, 0.02, 0.01, -0.02, -0.09, -0.25, -0.43, -0.36, -0.2, -0.11, -0.07, -0.04, -0.02]}, "why_null": ["For r²SCAN's shift, HSE06's shift, the lower density's shift and a shift in sites: the doped cell has a partly filled band or bent bands, so that the shift depends on where it's read."], "structures": {"about": "Cartesian positions in Å, both relaxed in r²SCAN. The doped one has the lowest site at the interface, and began from PET-MAD's relaxed structure. Atoms count from 1.", "cell": [[6.668, 0.0, 0.0], [0.0, 9.4299, 0.0], [0.0, 0.0, 55.6069]], "boundary_z": 26.69, "clean": ["Si -0.008 0.008 0.714", "Si 2.214 3.151 0.714", "Si 4.436 6.295 0.714", "Si 4.455 8.639 0.714", "Si 0.010 2.352 0.714", "Si 2.232 5.495 0.714", "Si 1.113 8.643 2.623", "Si 3.336 2.357 2.623", "Si 5.559 5.500 2.623", "Si 3.331 0.003 2.623", "Si 5.554 3.147 2.623", "Si 1.109 6.290 2.623", "Si 4.445 8.645 4.545", "Si -0.001 2.358 4.545", "Si 2.222 5.502 4.545", "Si -0.001 0.001 4.545", "Si 2.222 3.145 4.545", "Si 4.444 6.288 4.545", "Si 3.334 0.001 6.469", "Si 5.557 3.144 6.469", "Si 1.111 6.287 6.470", "Si 1.111 8.645 6.469", "Si 3.333 2.359 6.469", "Si 5.556 5.502 6.469", "Si -0.001 0.000 8.394", "Si 2.222 3.144 8.394", "Si 4.445 6.287 8.394", "Si 4.444 8.645 8.394", "Si -0.001 2.358 8.394", "Si 2.222 5.501 8.394", "Si 1.110 8.644 10.318", "Si 3.333 2.358 10.318", "Si 5.556 5.501 10.318", "Si 3.333 0.000 10.319", "Si 5.556 3.143 10.319", "Si 1.111 6.287 10.319", "Si 4.444 8.644 12.243", "Si -0.001 2.357 12.243", "Si 2.222 5.501 12.243", "Si 0.000 0.000 12.243", "Si 2.223 3.144 12.243", "Si 4.445 6.287 12.243", "Si 3.333 0.000 14.168", "Si 5.556 3.143 14.168", "Si 1.110 6.286 14.168", "Si 1.110 8.644 14.168", "Si 3.332 2.357 14.168", "Si 5.555 5.501 14.168", "Si -0.001 0.000 16.092", "Si 2.222 3.143 16.092", "Si 4.445 6.287 16.092", "Si 4.444 8.644 16.092", "Si -0.001 2.357 16.092", "Si 2.222 5.501 16.092", "Si 1.110 8.644 18.017", "Si 3.333 2.357 18.017", "Si 5.555 5.500 18.017", "Si 3.333 0.000 18.017", "Si 5.556 3.143 18.016", "Si 1.111 6.286 18.017", "Si 4.444 8.644 19.941", "Si -0.001 2.357 19.941", "Si 2.221 5.500 19.941", "Si -0.001 -0.001 19.941", "Si 2.222 3.143 19.941", "Si 4.444 6.286 19.941", "Si 3.334 0.000 21.865", "Si 5.556 3.143 21.866", "Si 1.110 6.287 21.866", "Si 1.111 8.644 21.865", "Si 3.334 2.357 21.865", "Si 5.556 5.500 21.865", "Si -0.004 0.001 23.787", "Si 2.219 3.144 23.787", "Si 4.442 6.288 23.787", "Si 4.447 8.641 23.787", "Si 0.001 2.354 23.787", "Si 2.224 5.498 23.788", "Si 1.119 8.637 25.697", "Si 3.342 2.350 25.696", "Si 5.565 5.492 25.696", "Si 3.324 0.006 25.696", "Si 5.546 3.148 25.696", "Si 1.101 6.293 25.696", "Ge 4.414 8.664 27.679", "Ge -0.031 2.378 27.678", "Ge 2.192 5.520 27.678", "Ge 0.029 -0.022 27.678", "Ge 2.251 3.121 27.678", "Ge 4.474 6.265 27.678", "Ge 3.356 -0.017 29.737", "Ge 5.579 3.126 29.737", "Ge 1.133 6.270 29.737", "Ge 1.086 8.660 29.737", "Ge 3.309 2.374 29.737", "Ge 5.531 5.516 29.737", "Ge 0.020 -0.015 31.788", "Ge 2.242 3.128 31.788", "Ge 4.465 6.271 31.787", "Ge 4.422 8.659 31.788", "Ge -0.024 2.372 31.788", "Ge 2.199 5.515 31.788", "Ge 1.089 8.659 33.836", "Ge 3.311 2.373 33.836", "Ge 5.534 5.515 33.836", "Ge 3.354 -0.014 33.837", "Ge 5.576 3.128 33.837", "Ge 1.131 6.272 33.836", "Ge 4.422 8.659 35.885", "Ge -0.023 2.372 35.886", "Ge 2.199 5.515 35.885", "Ge 0.019 -0.015 35.885", "Ge 2.242 3.128 35.885", "Ge 4.465 6.272 35.885", "Ge 3.354 -0.015 37.935", "Ge 5.577 3.128 37.935", "Ge 1.131 6.272 37.934", "Ge 1.089 8.659 37.934", "Ge 3.311 2.372 37.935", "Ge 5.533 5.516 37.934", "Ge 0.020 -0.015 39.984", "Ge 2.243 3.128 39.984", "Ge 4.465 6.272 39.984", "Ge 4.423 8.659 39.984", "Ge -0.023 2.372 39.984", "Ge 2.199 5.515 39.984", "Ge 1.089 8.659 42.033", "Ge 3.311 2.372 42.033", "Ge 5.534 5.515 42.033", "Ge 3.354 -0.015 42.033", "Ge 5.577 3.128 42.033", "Ge 1.131 6.272 42.033", "Ge 4.423 8.659 44.082", "Ge -0.022 2.372 44.082", "Ge 2.200 5.516 44.082", "Ge 0.021 -0.015 44.083", "Ge 2.243 3.128 44.082", "Ge 4.466 6.272 44.082", "Ge 3.355 -0.015 46.131", "Ge 5.578 3.128 46.132", "Ge 1.132 6.272 46.132", "Ge 1.090 8.659 46.132", "Ge 3.312 2.372 46.131", "Ge 5.534 5.515 46.131", "Ge 0.022 -0.014 48.181", "Ge 2.244 3.128 48.180", "Ge 4.466 6.272 48.180", "Ge 4.424 8.659 48.180", "Ge -0.021 2.373 48.180", "Ge 2.201 5.516 48.180", "Ge 1.091 8.659 50.229", "Ge 3.313 2.373 50.229", "Ge 5.535 5.516 50.229", "Ge 3.356 -0.015 50.229", "Ge 5.579 3.128 50.229", "Ge 1.133 6.271 50.229", "Ge 4.422 8.661 52.279", "Ge -0.023 2.374 52.279", "Ge 2.199 5.518 52.279", "Ge 0.024 -0.016 52.279", "Ge 2.247 3.127 52.279", "Ge 4.469 6.270 52.279", "Ge 3.365 -0.020 54.339", "Ge 5.587 3.122 54.339", "Ge 1.142 6.266 54.339", "Ge 1.082 8.665 54.339", "Ge 3.305 2.379 54.339", "Ge 5.527 5.522 54.339"], "doped": ["Si -0.011 0.006 0.696", "Si 2.212 3.149 0.696", "Si 4.434 6.292 0.696", "Si 4.455 8.635 0.696", "Si 0.010 2.348 0.696", "Si 2.233 5.491 0.696", "Si 1.114 8.640 2.599", "Si 3.337 2.353 2.599", "Si 5.560 5.496 2.598", "Si 3.330 0.001 2.598", "Si 5.553 3.144 2.598", "Si 1.108 6.287 2.599", "Si 4.446 8.641 4.515", "Si 0.001 2.355 4.515", "Si 2.223 5.498 4.515", "Si -0.001 -0.001 4.515", "Si 2.221 3.142 4.515", "Si 4.444 6.286 4.515", "Si 3.333 -0.001 6.433", "Si 5.556 3.142 6.434", "Si 1.110 6.286 6.434", "Si 1.112 8.642 6.433", "Si 3.334 2.355 6.434", "Si 5.557 5.498 6.434", "Si -0.001 -0.001 8.352", "Si 2.222 3.142 8.353", "Si 4.444 6.286 8.353", "Si 4.446 8.642 8.352", "Si 0.000 2.355 8.353", "Si 2.223 5.499 8.353", "Si 1.112 8.642 10.271", "Si 3.335 2.355 10.272", "Si 5.557 5.499 10.272", "Si 3.333 -0.001 10.271", "Si 5.556 3.142 10.272", "Si 1.110 6.286 10.272", "Si 4.446 8.642 12.189", "Si 0.001 2.356 12.191", "Si 2.223 5.499 12.191", "Si -0.001 0.000 12.190", "Si 2.222 3.143 12.191", "Si 4.445 6.286 12.191", "Si 3.334 0.000 14.107", "Si 5.556 3.143 14.111", "Si 1.111 6.286 14.111", "Si 1.112 8.643 14.109", "Si 3.335 2.356 14.111", "Si 5.558 5.499 14.110", "Si 0.000 0.000 16.027", "Si 2.222 3.143 16.030", "Si 4.445 6.286 16.029", "Si 4.447 8.642 16.024", "Si 0.001 2.356 16.030", "Si 2.223 5.500 16.030", "Si 1.113 8.643 17.945", "Si 3.335 2.356 17.949", "Si 5.557 5.499 17.949", "Si 3.334 0.000 17.941", "Si 5.556 3.143 17.950", "Si 1.111 6.287 17.950", "Si 4.447 8.642 19.856", "Si 0.001 2.357 19.870", "Si 2.223 5.500 19.870", "Si 0.000 0.000 19.864", "Si 2.222 3.144 19.870", "Si 4.444 6.286 19.869", "Si 3.333 0.002 21.770", "Si 5.555 3.144 21.791", "Si 1.109 6.287 21.791", "Si 1.114 8.642 21.782", "Si 3.334 2.358 21.790", "Si 5.556 5.500 21.790", "Si -0.002 0.003 23.698", "Si 2.217 3.148 23.709", "Si 4.441 6.286 23.710", "Si 4.453 8.639 23.678", "Si 0.002 2.353 23.710", "Si 2.224 5.501 23.712", "Si 1.124 8.634 25.600", "Si 3.342 2.361 25.619", "Si 5.568 5.486 25.615", "Si 3.314 0.021 25.560", "Si 5.549 3.146 25.619", "Si 1.101 6.293 25.621", "Ge 4.468 8.613 27.458", "Ge -0.053 2.396 27.624", "Ge 2.179 5.537 27.616", "Ge 0.055 -0.004 27.584", "Ge 2.237 3.132 27.599", "Ge 4.485 6.218 27.614", "Sb 3.397 -0.039 29.721", "Ge 5.600 3.139 29.713", "Ge 1.148 6.238 29.713", "Ge 0.936 8.621 29.711", "Ge 3.285 2.532 29.714", "Ge 5.529 5.535 29.713", "Ge 0.054 -0.001 31.833", "Ge 2.225 3.139 31.817", "Ge 4.479 6.222 31.804", "Ge 4.482 8.606 31.974", "Ge -0.049 2.389 31.795", "Ge 2.187 5.534 31.802", "Ge 1.093 8.656 33.892", "Ge 3.307 2.387 33.868", "Ge 5.537 5.507 33.872", "Ge 3.350 -0.001 33.945", "Ge 5.582 3.120 33.872", "Ge 1.136 6.269 33.868", "Ge 4.431 8.655 35.969", "Ge -0.024 2.370 35.926", "Ge 2.199 5.518 35.922", "Ge 0.026 -0.016 35.940", "Ge 2.243 3.130 35.924", "Ge 4.469 6.266 35.923", "Ge 3.357 -0.014 38.002", "Ge 5.577 3.127 37.974", "Ge 1.133 6.270 37.972", "Ge 1.093 8.657 37.985", "Ge 3.311 2.374 37.973", "Ge 5.535 5.514 37.972", "Ge 0.023 -0.016 40.028", "Ge 2.243 3.128 40.020", "Ge 4.467 6.270 40.020", "Ge 4.427 8.657 40.039", "Ge -0.022 2.371 40.020", "Ge 2.201 5.515 40.019", "Ge 1.092 8.657 42.070", "Ge 3.313 2.371 42.065", "Ge 5.536 5.513 42.064", "Ge 3.355 -0.015 42.077", "Ge 5.578 3.127 42.065", "Ge 1.132 6.271 42.064", "Ge 4.426 8.657 44.116", "Ge -0.020 2.370 44.108", "Ge 2.202 5.514 44.107", "Ge 0.021 -0.016 44.112", "Ge 2.244 3.128 44.108", "Ge 4.466 6.271 44.108", "Ge 3.355 -0.016 46.155", "Ge 5.577 3.127 46.150", "Ge 1.132 6.271 46.150", "Ge 1.092 8.657 46.153", "Ge 3.314 2.370 46.150", "Ge 5.536 5.513 46.150", "Ge 0.021 -0.016 48.193", "Ge 2.243 3.128 48.191", "Ge 4.466 6.271 48.191", "Ge 4.426 8.656 48.194", "Ge -0.020 2.370 48.192", "Ge 2.203 5.513 48.191", "Ge 1.091 8.657 50.234", "Ge 3.314 2.370 50.232", "Ge 5.536 5.513 50.232", "Ge 3.355 -0.016 50.234", "Ge 5.577 3.127 50.233", "Ge 1.132 6.270 50.232", "Ge 4.423 8.658 52.276", "Ge -0.022 2.371 52.275", "Ge 2.200 5.515 52.275", "Ge 0.023 -0.018 52.276", "Ge 2.245 3.126 52.275", "Ge 4.468 6.269 52.275", "Ge 3.363 -0.022 54.327", "Ge 5.585 3.121 54.327", "Ge 1.140 6.264 54.327", "Ge 1.083 8.662 54.327", "Ge 3.305 2.376 54.327", "Ge 5.528 5.519 54.327"]}, "run_times": ["r²SCAN relaxation in our DFT code, 21 runs (168 atoms): 146 to 489 s each on 16 vCPUs (AMD EPYC).", "search of the dopant's sites with the learned potential PET-MAD (168 atoms): 453 s on 16 vCPUs (AMD EPYC).", "r²SCAN single point in our DFT code, 20 runs (2 to 168 atoms): 4 to 396 s each on 16 vCPUs (AMD EPYC).", "r²SCAN single point in our DFT code, 13 runs (168 to 336 atoms): 218 to 816 s each on 32 vCPUs (AMD EPYC, Intel Xeon).", "HSE06 single point in our DFT code, 5 runs (168 atoms): 155 to 392 s each on 60 vCPUs (AMD EPYC, Intel Xeon).", "HSE06 single point in our DFT code, 2 runs (2 atoms): 7 to 10 s each on 16 vCPUs (AMD EPYC).", "HSE06 single point in our DFT code, 5 runs (168 atoms): 98 to 118 s each on 32 vCPUs (AMD EPYC).", "r²SCAN relaxation in our DFT code, 4 runs (336 atoms): 156 to 288 s each on 32 vCPUs (AMD EPYC).", "r²SCAN band edges of a bulk crystal in our DFT code, 4 runs (2 atoms): 4 to 11 s each on 16 vCPUs (AMD EPYC).", "HSE06 band edges of a bulk crystal in our DFT code, 2 runs (2 atoms): 6 to 9 s each on 16 vCPUs (AMD EPYC)."]}